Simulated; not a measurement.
{"material": "HfC on ZnO(10-10)", "family": "contacts to zinc oxide and gallium oxide", "design": {"semiconductor": "ZnO", "face": "(10-10)", "contact": "HfC"}, "name": "HfC on ZnO(10-10)", "semiconductor": "ZnO", "semiconductor_face": "(10-10)", "contact": "HfC", "contact_structure": "rock salt", "contact_space_group": "Fm-3m", "spin": "none, so any magnetic order is left out", "terminating_element": null, "segregated_element": null, "method": "Periodic cells of alternating semiconductor and contact, each with two interfaces and its own orientation of the contact, which takes the strain. The learned potential PET-MAD chose each cell's endings and arrangement. Our DFT code then relaxed all but the semiconductor's middle in r²SCAN (PAW, 480 eV). A barrier joins r²SCAN's Fermi level to the bulk's HSE06 band edges through the electrostatic potential in that middle, with spin–orbit coupling in the valence edge. It and the interface energy are means of the cell's two interfaces. The interface energy is against the bulk semiconductor and the strained contact, whose strain energy is the learned potential's, at the chemical potentials given, which are in the middle of any range that is left free, and against the pure element for any added atoms. That with no reservoir has each cell at the potentials that favour it least, of those that the two crystals allow. A relaxation has settled once its forces are under 0.12 eV/Å and the next step promises under 0.03 eV, or once they are under 0.35 eV/Å and two steps have gained under 0.03 eV.", "check_against_measurements": {"summary": "This method failed its comparison with measurements on such contacts. Against published electron barriers of 28 contacts on ZnO and β-Ga₂O₃, it was 0.57 eV off (root mean square), and 0.28 eV too low on average. The difference between two contacts was 0.75 eV off, which is worse than the 0.25 eV of predicting none, as it makes barriers vary with the metal far more than measured ones do. Compounds and interface energies are unchecked. That comparison came before the search was made to favour stoichiometric faces, and a rerun of most of its cases was still worse than predicting none. The calculated gaps of ZnO and β-Ga₂O₃ are only 2.50 and 4.19 eV, against a measured 3.35 (as quoted in Allen's thesis, University of Canterbury, 2008) and 4.88 (as quoted by Mock et al., Physical Review B 96, 245205, 2017), so hole barriers are probably too low. So these values are this method's, and aren't known to be a real contact's.", "properties": {}}, "notes": ["every interface is clean and at 0 K; the search lets the outer 3 to 4 Å of each crystal mix, which for a reactive metal can take up most or all of the contact, as that may be only 11 Å thick", "the search is short and can miss the lowest arrangement, and the barriers have no image lowering or band bending", "the k-mesh is shifted to leave out the zone's centre, so states at a band's very edge aren't sampled; a negative barrier means that the Fermi level lies in the band, and its size is rough", "VASP supplied the band edges' small steps from the k-mesh to the true extrema, and the spin–orbit shift", "in choosing the cells, any more or less O than a stoichiometric face has was priced at whichever end of the semiconductor's range of chemical potentials favours it least"], "caution": "Some of these results are doubtful; see the notes after them.", "electron_barrier_eV": -0.41, "hole_barrier_eV": 2.91, "hse06_band_gap_eV": 2.5, "interface_energy_J_per_m2": -1.55, "interface_energy_with_no_reservoir_J_per_m2": 0.36, "values_are": "means over the cells", "cells_without_a_result": 0, "barrier_standard_error_eV": 0.27, "barrier_standard_error_is": "from the 0.27 eV by which such a contact's cells usually scatter", "chemical_potentials_against_the_elements_eV": {"Zn": -1.64, "O": -1.64, "Hf": -1.14, "C": -1.14}, "cells": [{"contact_face": "(311)", "contact_strains_percent": [-1.3, -4.0], "area_angstrom2": 67.7, "formula": "C32Hf39O63Zn58", "electron_barrier_eV": -0.41, "hole_barrier_eV": 2.91, "interface_energy_J_per_m2": -1.55, "rough_electron_barriers_at_the_semiconductors_upper_and_lower_faces_from_the_field_in_its_middle_eV": [-0.15, -0.67], "depth_of_the_deepest_atom_whose_bonding_differs_from_the_bulks_angstrom": 3.8, "k_mesh": [4, 4, 1], "largest_force_eV_per_angstrom": 0.035, "relaxation_settled": true, "thickest_mixed_layer_angstrom": 0.9, "contact_atoms": 71, "contact_atoms_over_3.6_angstrom_from_the_semiconductors": 36, "structure_from_the_learned_potential": {"lattice_angstrom": [[6.478, 0.0, 0.0], [0.0, 10.451, 0.0], [-1.726, 1.275, 34.52]], "species": ["Hf", "Hf", "Hf", "Hf", "C", "C", "C", "C", "Hf", "Hf", "Hf", "Hf", "C", "C", "C", "C", "Hf", "Hf", "Hf", "Hf", "O", "O", "O", "O", "Hf", "Zn", "Zn", "Zn", "O", "O", "O", "Zn", "Zn", "O", "O", "O", "O", "Zn", "Zn", "Zn", "O", "Zn", "Zn", "O", "Zn", "O", "O", "Zn", "Zn", "O", "Zn", "O", "Zn", "O", "Zn", "O", "Zn", "O", "Zn", "O", "Zn", "O", "Zn", "O", "Zn", "O", "Zn", "O", "Zn", "O", "Zn", "O", "Zn", "O", "Zn", "O", "Zn", "O", "Zn", "O", "Zn", "O", "Zn", "O", "Zn", "O", "Zn", "O", "Zn", "O", "Zn", "O", "Zn", "O", "Zn", "O", "Zn", "O", "Zn", "O", "Zn", "O", "Zn", "O", "Zn", "O", "Zn", "O", "Zn", "O", "Zn", "O", "Zn", "Zn", "Zn", "Zn", "O", "O", "O", "O", "O", "O", "Zn", "Zn", "O", "O", "Zn", "Zn", "Zn", "Zn", "Zn", "O", "Zn", "Zn", "Zn", "O", "O", "O", "Hf", "Hf", "O", "O", "O", "O", "Hf", "Hf", "Hf", "Hf", "C", "C", "C", "C", "Hf", "Hf", "Hf", "Hf", "C", "C", "C", "C", "Hf", "Hf", "Hf", "Hf", "C", "C", "C", "C", "Hf", "Hf", "Hf", "Hf", "C", "C", "C", "C", "Hf", "Hf", "Hf", "Hf", "C", "C", "C", "C", "Hf", "Hf", "Hf", "Hf", "C", "C", "C", "C"], "cartesian_positions_angstrom": [[5.81, 5.526, -13.845], [4.171, 0.302, -13.826], [0.936, 0.294, -13.824], [2.574, 5.525, -13.82], [0.945, 6.934, -13.055], [2.556, 1.712, -13.049], [5.798, 1.712, -13.046], [4.183, 6.934, -13.018], [2.565, 8.393, -12.434], [5.78, 8.393, -12.436], [0.966, 3.152, -12.431], [4.174, 3.164, -12.418], [4.161, 9.799, -11.613], [0.894, 9.801, -11.606], [2.602, 4.559, -11.582], [5.806, 4.525, -11.521], [0.961, 5.917, -11.046], [5.774, 0.825, -11.055], [4.268, 5.952, -10.986], [2.546, 0.778, -10.993], [0.923, 2.11, -10.419], [5.913, 7.396, -10.417], [4.155, 2.097, -10.399], [2.353, 7.497, -10.338], [0.854, 8.817, -9.608], [6.262, 3.636, -9.604], [2.942, 3.704, -9.585], [4.376, 9.413, -9.524], [2.402, 10.151, -9.163], [1.11, 5.335, -9.047], [4.041, 5.395, -9.015], [2.636, 6.646, -8.482], [6.115, 0.06, -7.728], [0.264, 8.348, -7.636], [6.271, 3.226, -7.669], [3.052, 3.13, -7.638], [3.376, 8.254, -7.536], [0.216, 5.185, -7.312], [2.959, 10.317, -7.28], [3.596, 4.894, -7.033], [1.27, 0.576, -6.596], [1.424, 2.551, -6.676], [4.726, 2.511, -6.65], [4.619, 0.55, -6.536], [5.053, 7.812, -6.588], [1.905, 5.859, -6.464], [5.137, 5.848, -6.402], [1.706, 7.858, -6.385], [4.861, -0.015, -4.632], [4.88, 8.458, -4.735], [4.871, 5.174, -4.551], [4.836, 3.199, -4.775], [1.599, 0.072, -4.665], [1.628, 8.534, -4.627], [1.623, 5.17, -4.591], [1.598, 3.2, -4.78], [3.239, 7.846, -3.74], [3.239, 5.866, -3.74], [3.239, 2.62, -3.74], [3.239, 0.64, -3.74], [6.478, 7.846, -3.74], [6.478, 5.866, -3.74], [6.478, 2.62, -3.74], [6.478, 0.64, -3.74], [6.478, 0.008, -1.87], [6.478, 8.479, -1.87], [6.478, 5.233, -1.87], [6.478, 3.253, -1.87], [3.239, 0.008, -1.87], [3.239, 8.479, -1.87], [3.239, 5.233, -1.87], [3.239, 3.253, -1.87], [4.858, 7.846, -0.935], [4.858, 5.866, -0.935], [4.858, 2.62, -0.935], [4.858, 0.64, -0.935], [1.619, 7.846, -0.935], [1.619, 5.866, -0.935], [1.619, 2.62, -0.935], [1.619, 0.64, -0.935], [1.619, 0.008, 0.935], [1.619, 8.479, 0.935], [1.619, 5.233, 0.935], [1.619, 3.253, 0.935], [4.858, 0.008, 0.935], [4.858, 8.479, 0.935], [4.858, 5.233, 0.935], [4.858, 3.253, 0.935], [6.478, 7.846, 1.87], [6.478, 5.866, 1.87], [6.478, 2.62, 1.87], [6.478, 0.64, 1.87], [3.239, 7.846, 1.87], [3.239, 5.866, 1.87], [3.239, 2.62, 1.87], [3.239, 0.64, 1.87], [3.239, 0.008, 3.74], [3.239, 8.479, 3.74], [3.239, 5.233, 3.74], [3.239, 3.253, 3.74], [6.478, 0.008, 3.74], [6.478, 8.479, 3.74], [6.478, 5.233, 3.74], [6.478, 3.253, 3.74], [1.622, 7.854, 4.666], [1.62, 5.872, 4.672], [1.617, 2.631, 4.658], [1.623, 0.645, 4.681], [4.863, 7.849, 4.679], [4.854, 5.866, 4.681], [4.855, 2.62, 4.643], [4.859, 0.638, 4.677], [4.904, 10.445, 6.501], [1.66, 10.438, 6.502], [1.579, 5.258, 6.506], [4.835, 5.215, 6.513], [4.75, 3.233, 6.52], [1.545, 3.265, 6.548], [1.72, 8.445, 6.573], [4.927, 8.454, 6.586], [6.456, 5.936, 7.446], [0.024, 0.682, 7.469], [6.388, 2.668, 7.462], [3.164, 2.603, 7.486], [3.258, 0.613, 7.524], [3.23, 5.808, 7.553], [3.313, 7.811, 7.591], [0.094, 7.925, 7.612], [0.427, 10.018, 9.041], [2.78, 4.645, 9.067], [3.691, 9.937, 9.073], [5.899, 3.599, 9.158], [5.983, 5.557, 9.3], [4.809, 7.813, 9.878], [2.469, 2.306, 10.036], [2.12, 6.084, 10.288], [4.178, 1.078, 10.333], [0.788, 1.157, 10.346], [5.707, 2.484, 10.794], [1.081, 7.706, 10.865], [5.854, 9.123, 11.636], [2.343, 9.161, 11.65], [4.208, 3.908, 11.654], [0.667, 3.868, 11.711], [2.496, 5.283, 12.252], [4.042, 0.106, 12.282], [0.85, 0.15, 12.336], [5.652, 5.327, 12.368], [0.849, 6.746, 12.802], [5.671, 1.499, 12.898], [4.041, 6.697, 12.907], [2.475, 1.484, 12.93], [5.671, 8.146, 13.654], [0.852, 2.915, 13.696], [4.051, 2.889, 13.71], [2.479, 8.121, 13.712], [4.076, 9.573, 14.299], [2.446, 4.356, 14.299], [0.829, 9.576, 14.327], [5.694, 4.369, 14.328], [5.693, 0.547, 15.101], [2.452, 0.541, 15.113], [0.836, 5.779, 15.105], [4.071, 5.773, 15.111], [2.452, 7.217, 15.758], [5.694, 7.218, 15.748], [4.074, 1.99, 15.762], [0.831, 1.988, 15.767], [0.829, 8.643, 16.49], [4.079, 8.64, 16.498], [2.451, 3.415, 16.502], [5.694, 3.417, 16.496], [4.072, 4.85, 17.189], [0.835, 4.855, 17.181], [5.69, 10.074, 17.188], [2.454, 10.071, 17.191], [2.454, 6.286, 17.9], [5.697, 6.286, 17.897], [4.074, 1.059, 17.899], [0.832, 1.059, 17.9], [5.693, 2.489, 18.61], [2.452, 2.489, 18.613], [0.836, 7.711, 18.618], [4.074, 7.71, 18.618], [4.076, 3.928, 19.301], [0.835, 3.928, 19.299], [5.695, 9.153, 19.303], [2.452, 9.155, 19.298], [0.832, 0.121, 20.046], [4.068, 0.126, 20.036], [2.461, 5.347, 20.05], [5.696, 5.348, 20.046]]}, "structure_relaxed_in_r2scan": {"lattice_angstrom": [[6.478, 0.0, 0.0], [0.0, 10.451, 0.0], [-1.73, 1.197, 34.533]], "species": ["Hf", "Hf", "Hf", "Hf", "C", "C", "C", "C", "Hf", "Hf", "Hf", "Hf", "C", "C", "C", "C", "Hf", "Hf", "Hf", "Hf", "O", "O", "O", "O", "Hf", "Zn", "Zn", "Zn", "O", "O", "O", "Zn", "Zn", "O", "O", "O", "O", "Zn", "Zn", "Zn", "O", "Zn", "Zn", "O", "Zn", "O", "O", "Zn", "Zn", "O", "Zn", "O", "Zn", "O", "Zn", "O", "Zn", "O", "Zn", "O", "Zn", "O", "Zn", "O", "Zn", "O", "Zn", "O", "Zn", "O", "Zn", "O", "Zn", "O", "Zn", "O", "Zn", "O", "Zn", "O", "Zn", "O", "Zn", "O", "Zn", "O", "Zn", "O", "Zn", "O", "Zn", "O", "Zn", "O", "Zn", "O", "Zn", "O", "Zn", "O", "Zn", "O", "Zn", "O", "Zn", "O", "Zn", "O", "Zn", "O", "Zn", "O", "Zn", "Zn", "Zn", "Zn", "O", "O", "O", "O", "O", "O", "Zn", "Zn", "O", "O", "Zn", "Zn", "Zn", "Zn", "Zn", "O", "Zn", "Zn", "Zn", "O", "O", "O", "Hf", "Hf", "O", "O", "O", "O", "Hf", "Hf", "Hf", "Hf", "C", "C", "C", "C", "Hf", "Hf", "Hf", "Hf", "C", "C", "C", "C", "Hf", "Hf", "Hf", "Hf", "C", "C", "C", "C", "Hf", "Hf", "Hf", "Hf", "C", "C", "C", "C", "Hf", "Hf", "Hf", "Hf", "C", "C", "C", "C", "Hf", "Hf", "Hf", "Hf", "C", "C", "C", "C"], "cartesian_positions_angstrom": [[5.816, 5.547, -13.869], [4.178, 0.32, -13.852], [0.947, 0.317, -13.854], [2.583, 5.549, -13.844], [0.955, 6.948, -13.064], [2.563, 1.731, -13.054], [5.806, 1.73, -13.054], [4.19, 6.95, -13.026], [2.574, 8.406, -12.46], [5.794, 8.407, -12.465], [0.967, 3.167, -12.46], [4.179, 3.18, -12.451], [4.17, 9.814, -11.622], [0.903, 9.802, -11.606], [2.61, 4.564, -11.59], [5.812, 4.541, -11.533], [0.963, 5.925, -11.058], [5.768, 0.844, -11.08], [4.28, 5.972, -10.984], [2.539, 0.799, -11.007], [0.918, 2.104, -10.424], [5.915, 7.414, -10.429], [4.154, 2.087, -10.399], [2.364, 7.501, -10.35], [0.884, 8.8, -9.638], [6.285, 3.657, -9.624], [2.984, 3.707, -9.615], [4.368, 9.427, -9.536], [2.382, 10.165, -9.166], [1.098, 5.398, -9.034], [4.043, 5.416, -8.994], [2.627, 6.655, -8.492], [6.108, 0.0, -7.702], [0.252, 8.372, -7.637], [6.273, 3.244, -7.684], [3.056, 3.124, -7.653], [3.363, 8.257, -7.546], [0.193, 5.206, -7.33], [2.945, 10.342, -7.306], [3.588, 4.885, -7.04], [1.259, 0.579, -6.598], [1.42, 2.553, -6.699], [4.739, 2.498, -6.679], [4.607, 0.545, -6.547], [5.037, 7.807, -6.599], [1.902, 5.864, -6.463], [5.124, 5.85, -6.392], [1.697, 7.858, -6.386], [4.861, -0.011, -4.645], [4.88, 8.46, -4.735], [4.875, 5.166, -4.553], [4.834, 3.194, -4.782], [1.597, 0.08, -4.68], [1.629, 8.538, -4.623], [1.623, 5.166, -4.603], [1.596, 3.197, -4.784], [3.239, 7.846, -3.74], [3.239, 5.866, -3.74], [3.239, 2.62, -3.74], [3.239, 0.64, -3.74], [6.478, 7.846, -3.74], [6.478, 5.866, -3.74], [6.478, 2.62, -3.74], [6.478, 0.64, -3.74], [6.478, 0.008, -1.87], [6.478, 8.479, -1.87], [6.478, 5.233, -1.87], [6.478, 3.253, -1.87], [3.239, 0.008, -1.87], [3.239, 8.479, -1.87], [3.239, 5.233, -1.87], [3.239, 3.253, -1.87], [4.858, 7.846, -0.935], [4.858, 5.866, -0.935], [4.858, 2.62, -0.935], [4.858, 0.64, -0.935], [1.619, 7.846, -0.935], [1.619, 5.866, -0.935], [1.619, 2.62, -0.935], [1.619, 0.64, -0.935], [1.619, 0.008, 0.935], [1.619, 8.479, 0.935], [1.619, 5.233, 0.935], [1.619, 3.253, 0.935], [4.858, 0.008, 0.935], [4.858, 8.479, 0.935], [4.858, 5.233, 0.935], [4.858, 3.253, 0.935], [6.478, 7.846, 1.87], [6.478, 5.866, 1.87], [6.478, 2.62, 1.87], [6.478, 0.64, 1.87], [3.239, 7.846, 1.87], [3.239, 5.866, 1.87], [3.239, 2.62, 1.87], [3.239, 0.64, 1.87], [3.239, 0.008, 3.74], [3.239, 8.479, 3.74], [3.239, 5.233, 3.74], [3.239, 3.253, 3.74], [6.478, 0.008, 3.74], [6.478, 8.479, 3.74], [6.478, 5.233, 3.74], [6.478, 3.253, 3.74], [1.625, 7.857, 4.679], [1.621, 5.876, 4.673], [1.619, 2.636, 4.678], [1.624, 0.649, 4.676], [4.861, 7.848, 4.68], [4.852, 5.867, 4.682], [4.851, 2.632, 4.666], [4.858, 0.65, 4.662], [4.89, 10.481, 6.498], [1.659, 10.467, 6.514], [1.583, 5.273, 6.522], [4.83, 5.235, 6.536], [4.732, 3.254, 6.537], [1.551, 3.28, 6.558], [1.736, 8.469, 6.576], [4.917, 8.489, 6.559], [6.458, 5.981, 7.424], [0.014, 0.719, 7.439], [6.386, 2.711, 7.498], [3.158, 2.642, 7.569], [3.257, 0.654, 7.513], [3.22, 5.839, 7.557], [3.329, 7.829, 7.595], [0.091, 7.966, 7.582], [0.382, 10.076, 9.032], [2.759, 4.656, 9.095], [3.704, 9.99, 9.068], [5.919, 3.661, 9.166], [6.007, 5.613, 9.302], [4.925, 7.932, 9.889], [2.47, 2.301, 10.161], [2.08, 6.097, 10.246], [4.177, 1.082, 10.29], [0.765, 1.145, 10.302], [5.706, 2.497, 10.805], [1.084, 7.699, 10.925], [5.868, 9.068, 11.572], [2.356, 9.156, 11.625], [4.221, 3.919, 11.632], [0.668, 3.857, 11.697], [2.51, 5.268, 12.266], [4.038, 0.088, 12.278], [0.857, 0.139, 12.33], [5.664, 5.307, 12.389], [0.866, 6.734, 12.826], [5.676, 1.496, 12.865], [4.056, 6.678, 12.91], [2.48, 1.476, 12.896], [5.689, 8.125, 13.687], [0.85, 2.901, 13.707], [4.062, 2.876, 13.721], [2.487, 8.11, 13.73], [4.085, 9.564, 14.283], [2.455, 4.34, 14.289], [0.837, 9.573, 14.311], [5.702, 4.355, 14.323], [5.696, 0.526, 15.102], [2.457, 0.526, 15.113], [0.846, 5.758, 15.116], [4.075, 5.753, 15.12], [2.459, 7.196, 15.756], [5.702, 7.199, 15.748], [4.079, 1.97, 15.753], [0.837, 1.967, 15.759], [0.838, 8.615, 16.496], [4.081, 8.614, 16.5], [2.454, 3.385, 16.504], [5.699, 3.386, 16.502], [4.077, 4.819, 17.186], [0.841, 4.824, 17.182], [5.698, 10.048, 17.18], [2.459, 10.044, 17.183], [2.458, 6.248, 17.893], [5.7, 6.249, 17.892], [4.079, 1.023, 17.894], [0.837, 1.024, 17.894], [5.695, 2.449, 18.61], [2.458, 2.451, 18.611], [0.841, 7.674, 18.616], [4.081, 7.674, 18.618], [4.078, 3.883, 19.288], [0.838, 3.883, 19.286], [5.698, 9.109, 19.285], [2.459, 9.114, 19.283], [0.836, 0.075, 20.047], [4.072, 0.078, 20.033], [2.465, 5.3, 20.05], [5.701, 5.301, 20.042]]}}], "notes_on_the_results": {"notes": ["in cell 1 one or more of the contact's atoms have at least four O neighbours, as in their oxide, which the mixed layer's thickness can miss; the barrier is that of this reacted interface", "at electron barriers under 0.37 eV the Fermi level is inside r²SCAN's own conduction band, whose electrons may hold the barrier up", "a negative interface energy may mean that the two crystals gain by reacting, or may come from where a free chemical potential was put in its range. The barrier is that of the arrangements found, and another search could give a different one", "the search could add or remove atoms at the chemical potentials given, as if from a reservoir, and the interface energy includes what that gained; had the two crystals been their only source, with pure elements left over, the same cells would give 0.36 J/m², or less if those elements reacted in turn"]}, "run_times": ["structure search with the learned potential PET-MAD, 2 runs (184 to 192 atoms): 587 to 1,062 s each on 16 vCPUs (AMD EPYC).", "r²SCAN relaxation in our DFT code (192 atoms): 299 s on 16 vCPUs (AMD EPYC).", "r²SCAN single point in our DFT code (192 atoms): 4,035 s on 16 vCPUs (Intel Xeon)."]}